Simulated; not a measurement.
{"formula": "C14H13NO6Zn", "space_group": "P-1", "property": "spin–orbit splittings at the band edges", "method": {"name": "r²SCAN with spin–orbit coupling", "program": "dft", "known_error": "In our tests on 11 semiconductors with no atom heavier than tellurium, r²SCAN's split-off energies were typically 5% under the measured ones (in Carrier and Wei, arXiv:cond-mat/0403409), while its gaps are usually too narrow, and its spin splittings have had only one test against measurement (Sakano et al., arXiv:1205.3005)."}, "notes": ["The bands, and so the gap, were made self-consistent with spin–orbit coupling, with no atom moved.", "The crystal has an inversion, which with time reversal keeps every level twofold, so no band's spins are split.", "Coordinates of k are in the reciprocal axes of the conventional cell.", "The remaining notes are on the crystal's structure and ground state.", "The gap in r²SCAN+rVV10 is typically 20 to 30% too narrow, by our tests."], "caution": "The crystal's structure or ground state is in some doubt; see the notes after the results.", "values": {"r²SCAN_gap_without_the_coupling_eV": 3.28, "r²SCAN_gap_with_the_coupling_eV": 3.28, "valence_top_at": "Γ", "conduction_bottom_at": "near k = (0.04, −0.12, 0.33)", "valence_spin_splitting_meV": 0, "valence_spin_splitting_coefficient_α_eV_Å": 0, "conduction_spin_splitting_meV": 0, "conduction_spin_splitting_coefficient_α_eV_Å": 0}, "structure": {"cell": {"a": 8.028, "b": 9.517, "c": 10.097, "alpha": 105.7, "beta": 97.19, "gamma": 114.62}, "sites": [["N", "2i", 0.1128, 0.2411, 0.2788], ["H", "2i", 0.0003, 0.3742, 0.0226], ["H", "2i", -0.0404, 0.3314, 0.5388], ["H", "2i", 0.067, 1.0075, 0.6054], ["H", "2i", 0.1068, 0.1598, 0.7692], ["H", "2i", 0.128, 0.9897, 0.3355], ["H", "2i", 0.1085, 0.3691, 0.6768], ["H", "2i", 0.2328, 0.4659, 0.2511], ["H", "2i", 0.2717, 0.1057, 0.9413], ["H", "2i", 0.2975, 0.6916, 0.081], ["H", "2i", 0.2916, 0.6083, 0.84], ["H", "2i", 0.3029, 0.9185, 0.5364], ["H", "2i", 0.3774, 0.1883, 0.1706], ["H", "2i", 0.3476, 0.4703, 0.8352], ["Zn", "2i", 0.2785, 0.3435, 0.4832], ["C", "2i", 0.0154, 0.7112, 0.9217], ["C", "2i", 0.0168, 0.0308, 0.7006], ["C", "2i", 0.0222, 0.9193, 0.7777], ["C", "2i", 0.1172, 0.3408, 0.2056], ["C", "2i", 0.165, 0.8735, 0.9771], ["C", "2i", 0.1625, 0.9776, 0.9035], ["C", "2i", 0.3156, 0.9319, 0.1085], ["C", "2i", 0.363, 0.821, 0.1488], ["C", "2i", 0.3557, 0.6699, 0.5799], ["C", "2i", 0.4127, 0.0991, 0.1966], ["C", "2i", 0.4073, 0.9596, 0.6361], ["C", "2i", 0.4505, 0.847, 0.6764], ["C", "2i", 0.4457, 0.2475, 0.6896], ["C", "2i", 0.5008, 0.8747, 0.2755], ["O", "2i", 0.0554, 0.3004, 0.574], ["O", "2i", 0.2028, 0.6092, 0.4879], ["O", "2i", 0.2447, 0.5, 0.8466], ["O", "2i", 0.3645, 0.2078, 0.5583], ["O", "2i", 0.4408, 0.5847, 0.5976], ["O", "2i", 0.5182, 0.6248, 0.2106]], "relaxed_in": "r²SCAN+rVV10", "starting_structure": "a measured one from the Crystallography Open Database"}, "ground_state": {"method": "r²SCAN+rVV10", "program": "dft", "energy_above_hull_meV_per_atom": 145, "magnetic_order": "none"}, "notes_on_the_results": {"notes": ["Without the coupling, neither edge is a threefold level that lies clear of the other bands, so no split-off energy is given.", "The remaining notes are on the crystal's structure and ground state.", "The crystal's relaxation moved far from the starting structure.", "Its volume ends 7% smaller than in the measured structure from which it began. The calculation leaves out thermal and zero-point expansion."]}, "run_times": {"this_property": ["r²SCAN single point, 2 runs (70 atoms): 10 s (18 k-points) and 27 s (72 k-points) on 16 vCPUs (AMD EPYC).", "r²SCAN single point with band energies, 2 runs (70 atoms, 18 k-points): 12 s (bands at 15 k-points) and 30 s (bands at 97 k-points) on 16 vCPUs (AMD EPYC).", "r²SCAN+SOC single point with band energies (70 atoms, 18 k-points, with a search for the band edges over many further k-points): 38 s on 16 vCPUs (AMD EPYC).", "Together these used 31 vCPU-minutes."]}}